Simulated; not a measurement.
{"material": "amorphous SiO₂/largely crystalline HfO₂ with an oxide layer of 50% Ce and 50% Sr", "family": "dipole layers between amorphous silica and largely crystalline hafnia", "design": {"dopant": "Sr", "codopant": "Ce", "share": 50}, "added_cations_1e14_per_cm2": {"Ce": 3.63, "Sr": 3.63}, "method": "Learned potentials made this structure. NEP89 quenched the two films, and PET-MAD relaxed them, and then, with every mass set to 25 u, melted the middle of the stack at 5000 K, held it at 3200 K for 4.5 ps, cooled it to 1400 K in 9 ps and then to 100 K, and relaxed it. r²SCAN at 500 eV (PAW, Γ point, dipole correction) then relaxed it for up to 12 steps, towards 0.12 eV/Å. Atoms tagged 0 stayed where the potentials put them, and those tagged 2 moved as one body. The undoped stacks' and crystalline oxides' values were calculated beforehand in the DFT code, with the same PAW files. A threshold shift is the vacuum step of a blank, which is the same stack with a layer of HfO₂, less this stack's.", "check_against_measurements": "This method missed its check: for six elements, differences between mean shifts were 0.32 V off, where 0.25 was allowed and predicting no change gives 0.44. That supports a large change's direction, and not its size. The other quantities are unchecked. No measured shift was compared for Ce. Measured with Sr alone, in other stacks: the most negative of five caps of unknown dose (Kirsch et al., Applied Physics Letters, 2008), whose shifts were 0.25 to 0.6 V in size (Sivasubramani et al., VLSI Symposium 2007).", "limits": "There is no silicon channel, gate metal or fixed charge, and the layer was put at the interface by hand. The potentials have no explicit long-range electrostatics. PET-MAD's energies favour large dipoles more than r²SCAN's do, so it probably exaggerates differences between layers. The slab's free faces can set its gap. The melt's height is fixed by an assumed volume for each oxide, which the added thickness mostly repeats.", "note": "This is one small glass. Its step scatters from glass to glass by 0.6 to 1.2 V, depending on the layer, so only the mean of many is a prediction. A state's shares are as the DFT code divides it among the atoms, and another division would give other shares.", "zero_of_the_shifts": "The blank only adds HfO₂ to HfO₂, which should shift nothing, yet its vacuum step lies 0.26 ± 0.05 V from that of the stack with no layer, for an unknown cause. So the zero of these shifts is unsure by about that much, and those from the blank were mostly more negative than the measured ones.", "threshold_shift_of_all_cells_V": {"mean": -0.709, "standard_error": 0.071, "cells": 123, "mean_from_the_stack_with_no_layer": -0.44}, "r2SCAN": {"vacuum_step_hafnia_less_silica_eV": -0.634, "slab_gap_eV": 1.149, "highest_filled_state_shares": {"Si": 0.02, "O": 0.94, "Hf": 0.0, "Ce": 0.01, "Sr": 0.02}, "lowest_empty_state_shares": {"Si": 0.0, "O": 0.05, "Hf": 0.0, "Ce": 0.95, "Sr": 0.0}, "threshold_shift_V": -1.231, "largest_force_left_eV_per_angstrom": 0.099, "dopants": {"Ce": {"effective_coordination_number": 4.71, "oxygen_bond_angstrom": 2.217, "share_of_its_oxygens_on_Si": 0.42, "share_of_its_oxygens_on_Hf": 0.53}, "Sr": {"effective_coordination_number": 5.7, "oxygen_bond_angstrom": 2.572, "share_of_its_oxygens_on_Si": 0.89, "share_of_its_oxygens_on_Hf": 0.06}}, "Si_O_Si_bridges": 41, "oxygens_on_one_Si": 15, "O_O_bonds": 0}, "structure_from_the_learned_potentials": {"cell_angstrom": [10.5, 10.5, 29.0], "elements": "Si O O O O Si O Si O O O O O O O O Si O O O O Si Si O Si Si Si Si O O O O O O O O O Si O O O Si Si O O O Si O Si Si Si Si O O Si O O O O O O O Si Si O O Si Si O Si O O O O O O O Hf O O O O O O Hf Hf Hf Hf Hf Hf Hf O O Hf Hf Hf Hf Hf Hf Hf Hf Hf Hf O O O O O Hf O O O Hf O O Hf O O O O O O O O O O O O O Hf O O Hf O O O O O Hf O O O O O O Ce O O Sr O O O Sr O Ce Ce Sr O O Sr O O Ce O", "tags": "00000110011001011111111110001000100000011011111001110100100101001111111022111212111212111222212111111221221221112122111222122212221122221112211211111111111111111111", "positions_angstrom": [[9.438, 1.567, 7.188], [3.667, 6.087, 7.348], [10.252, 8.343, 5.568], [7.912, 2.169, 7.341], [0.241, 3.894, 8.469], [10.343, 7.515, 12.048], [7.899, 4.213, 12.819], [0.986, 3.529, 7.096], [6.335, 0.138, 7.103], [7.253, 2.225, 11.192], [5.901, 1.93, 9.001], [3.45, 8.221, 8.871], [4.907, 9.695, 5.211], [1.358, 2.116, 10.496], [9.073, 8.654, 8.067], [0.522, 4.786, 10.716], [5.07, 8.338, 13.301], [8.885, 0.622, 13.348], [9.074, 6.528, 12.377], [5.721, 1.262, 16.375], [6.632, 8.323, 13.808], [7.719, 5.826, 12.894], [6.191, 7.245, 10.704], [9.993, 8.877, 12.905], [9.927, 4.829, 9.497], [6.342, 1.71, 7.458], [2.511, 9.424, 8.281], [1.383, 8.343, 5.771], [1.257, 0.302, 13.108], [2.467, 2.821, 7.218], [5.47, 8.047, 7.151], [5.261, 2.635, 6.642], [5.373, 8.354, 11.604], [9.355, 0.16, 6.408], [1.267, 4.969, 6.422], [10.402, 2.577, 6.332], [9.43, 6.233, 8.808], [3.481, 10.419, 5.623], [10.253, 1.352, 8.582], [1.734, 10.266, 9.412], [6.544, 6.093, 11.771], [2.72, 5.62, 6.101], [1.09, 0.574, 16.5], [8.558, 4.21, 10.128], [5.345, 6.635, 9.45], [5.779, 7.482, 16.285], [0.79, 3.327, 11.487], [7.583, 8.795, 5.823], [6.082, 9.27, 6.287], [5.63, 2.159, 10.616], [7.191, 7.795, 15.408], [9.045, 7.698, 9.359], [2.229, 6.995, 5.337], [10.069, 0.206, 11.001], [9.071, 9.065, 6.479], [2.196, 9.582, 5.052], [5.193, 0.767, 11.299], [1.453, 8.596, 7.377], [3.56, 4.339, 5.435], [7.556, 7.937, 10.087], [3.37, 10.364, 7.263], [1.281, 7.01, 12.442], [4.518, 7.212, 8.16], [3.714, 2.834, 6.122], [9.811, 2.784, 11.906], [10.15, 7.989, 10.479], [10.258, 0.012, 12.684], [8.352, 3.35, 11.513], [1.866, 3.531, 12.593], [0.582, 0.832, 9.876], [4.71, 3.353, 11.111], [3.457, 1.497, 5.192], [0.39, 9.799, 21.921], [3.894, 2.025, 22.129], [2.255, 9.934, 16.285], [10.298, 0.14, 15.651], [4.033, 6.116, 18.148], [7.393, 0.553, 23.51], [2.217, 3.442, 20.28], [7.388, 9.799, 21.923], [8.933, 2.622, 16.462], [7.34, 6.032, 18.214], [3.942, 3.373, 18.267], [5.64, 6.96, 23.941], [7.358, 4.783, 19.887], [3.892, 0.551, 23.508], [9.188, 2.186, 18.607], [7.483, 10.053, 19.792], [2.034, 7.272, 18.232], [2.141, 8.39, 22.405], [9.141, 3.143, 22.425], [9.139, 4.517, 23.894], [2.142, 1.703, 23.945], [9.128, 7.378, 18.439], [5.641, 8.39, 22.405], [0.452, 9.938, 19.777], [2.222, 2.206, 18.539], [5.694, 2.064, 18.417], [5.679, 7.368, 18.589], [3.921, 4.766, 19.786], [3.886, 9.994, 19.808], [7.39, 5.81, 23.52], [3.89, 5.81, 23.519], [3.922, 0.838, 18.184], [9.14, 6.959, 23.94], [5.639, 9.764, 23.872], [0.28, 6.091, 18.104], [2.139, 4.517, 23.894], [5.642, 3.142, 22.426], [0.438, 0.756, 18.066], [7.379, 8.594, 18.43], [3.72, 4.391, 14.39], [0.39, 5.809, 23.518], [6.038, 4.335, 16.17], [3.889, 4.55, 21.94], [0.392, 0.553, 23.508], [7.585, 0.889, 18.156], [7.42, 3.423, 18.365], [9.19, 8.642, 20.228], [0.39, 4.551, 21.939], [5.64, 4.518, 23.894], [7.391, 4.552, 21.939], [2.188, 8.642, 20.162], [0.391, 2.028, 22.13], [9.144, 9.762, 23.873], [2.14, 6.959, 23.939], [2.146, 0.692, 19.956], [3.891, 7.273, 22.124], [0.39, 7.273, 22.122], [9.141, 8.389, 22.406], [2.376, 6.977, 16.281], [9.103, 3.41, 20.288], [2.143, 3.142, 22.425], [9.142, 1.702, 23.947], [7.39, 7.273, 22.122], [7.393, 2.027, 22.131], [5.58, 8.642, 20.271], [9.115, 5.946, 19.981], [0.39, 4.835, 19.793], [5.644, 1.702, 23.948], [2.142, 9.764, 23.874], [0.364, 8.584, 18.243], [5.708, 0.667, 19.897], [3.886, 9.798, 21.92], [7.365, 6.148, 14.443], [4.108, 5.648, 15.733], [5.642, 5.945, 20.095], [9.264, 0.675, 20.01], [3.341, 5.312, 12.099], [4.164, 7.07, 13.679], [1.926, 1.958, 16.493], [8.516, 7.216, 16.294], [7.292, 10.222, 11.695], [4.046, 8.72, 18.18], [4.505, 10.092, 16.302], [8.224, 0.805, 15.565], [1.773, 8.491, 14.333], [5.644, 3.38, 20.237], [0.428, 3.331, 18.456], [3.315, 1.587, 12.72], [4.326, 9.659, 13.926], [2.147, 5.919, 19.814], [7.872, 4.746, 16.36], [7.355, 9.451, 15.791]]}, "structure_after_r2SCAN": {"cell_angstrom": [10.5, 10.5, 29.0], "elements": "Si O O O O Si O Si O O O O O O O O Si O O O O Si Si O Si Si Si Si O O O O O O O O O Si O O O Si Si O O O Si O Si Si Si Si O O Si O O O O O O O Si Si O O Si Si O Si O O O O O O O Hf O O O O O O Hf Hf Hf Hf Hf Hf Hf O O Hf Hf Hf Hf Hf Hf Hf Hf Hf Hf O O O O O Hf O O O Hf O O Hf O O O O O O O O O O O O O Hf O O Hf O O O O O Hf O O O O O O Ce O O Sr O O O Sr O Ce Ce Sr O O Sr O O Ce O", "tags": "00000110011001011111111110001000100000011011111001110100100101001111111022111212111212111222212111111221221221112122111222122212221122221112211211111111111111111111", "positions_angstrom": [[9.438, 1.567, 7.188], [3.667, 6.087, 7.348], [10.252, 8.343, 5.568], [7.912, 2.169, 7.341], [0.241, 3.894, 8.469], [10.576, 7.51, 11.954], [8.034, 4.233, 12.761], [0.986, 3.529, 7.096], [6.335, 0.138, 7.103], [7.368, 2.218, 11.155], [5.922, 1.879, 9.013], [3.45, 8.221, 8.871], [4.907, 9.695, 5.211], [1.431, 2.203, 10.389], [9.073, 8.654, 8.067], [0.588, 4.836, 10.675], [5.394, 8.326, 13.142], [9.166, 0.601, 13.279], [9.289, 6.521, 12.246], [6.372, 1.344, 16.064], [6.999, 8.33, 13.52], [7.911, 5.85, 12.739], [6.32, 7.256, 10.602], [10.282, 8.859, 12.845], [9.968, 4.851, 9.487], [6.342, 1.71, 7.458], [2.511, 9.424, 8.281], [1.383, 8.343, 5.771], [1.54, 0.329, 12.924], [2.467, 2.821, 7.218], [5.47, 8.047, 7.151], [5.261, 2.635, 6.642], [5.516, 8.389, 11.46], [9.355, 0.16, 6.408], [1.267, 4.969, 6.422], [10.402, 2.577, 6.332], [9.43, 6.233, 8.808], [3.481, 10.419, 5.623], [10.253, 1.352, 8.582], [1.788, 10.305, 9.393], [6.718, 6.098, 11.646], [2.72, 5.62, 6.101], [1.694, 0.591, 16.196], [8.609, 4.22, 10.107], [5.412, 6.635, 9.402], [6.277, 7.504, 16.07], [0.904, 3.375, 11.424], [7.583, 8.795, 5.823], [6.082, 9.27, 6.287], [5.712, 2.164, 10.63], [7.635, 7.84, 15.139], [9.156, 7.713, 9.347], [2.229, 6.995, 5.337], [10.192, 0.222, 10.961], [9.071, 9.065, 6.479], [2.196, 9.582, 5.052], [5.301, 0.834, 11.425], [1.453, 8.596, 7.377], [3.56, 4.339, 5.435], [7.684, 7.972, 10.063], [3.37, 10.364, 7.263], [1.52, 6.99, 12.311], [4.518, 7.212, 8.16], [3.714, 2.834, 6.122], [9.935, 2.815, 11.867], [10.326, 8.006, 10.397], [10.529, -0.011, 12.598], [8.466, 3.337, 11.469], [1.978, 3.608, 12.53], [0.665, 0.89, 9.839], [4.844, 3.417, 11.057], [3.457, 1.497, 5.192], [1.092, 9.869, 21.586], [4.596, 2.095, 21.794], [2.86, 9.949, 16.042], [10.855, 0.117, 15.439], [4.674, 6.19, 17.88], [8.095, 0.623, 23.174], [2.907, 3.492, 19.928], [8.091, 9.869, 21.587], [9.55, 2.738, 16.14], [8.025, 6.087, 17.876], [4.594, 3.45, 17.914], [6.343, 7.03, 23.605], [8.04, 4.853, 19.564], [4.594, 0.622, 23.173], [9.886, 2.267, 18.299], [8.159, 10.121, 19.466], [2.691, 7.335, 17.952], [2.843, 8.46, 22.07], [9.844, 3.214, 22.09], [9.842, 4.588, 23.559], [2.844, 1.773, 23.61], [9.792, 7.452, 18.135], [6.343, 8.46, 22.07], [1.126, 10.011, 19.458], [2.886, 2.266, 18.19], [6.344, 2.182, 18.049], [6.34, 7.423, 18.293], [4.589, 4.827, 19.469], [4.563, 10.086, 19.49], [8.092, 5.88, 23.184], [4.592, 5.88, 23.184], [4.576, 0.915, 17.843], [9.842, 7.029, 23.605], [6.342, 9.834, 23.537], [0.932, 6.163, 17.792], [2.841, 4.588, 23.559], [6.344, 3.212, 22.091], [1.111, 0.845, 17.766], [8.047, 8.662, 18.107], [4.194, 4.296, 14.161], [1.093, 5.879, 23.183], [6.61, 4.276, 16.007], [4.591, 4.62, 21.605], [1.094, 0.623, 23.173], [8.308, 0.935, 17.805], [8.115, 3.468, 18.07], [9.871, 8.713, 19.89], [1.092, 4.621, 21.603], [6.343, 4.588, 23.558], [8.094, 4.622, 21.604], [2.873, 8.721, 19.828], [1.093, 2.098, 21.794], [9.846, 9.832, 23.538], [2.842, 7.029, 23.603], [2.819, 0.773, 19.627], [4.593, 7.343, 21.788], [1.092, 7.343, 21.786], [9.843, 8.459, 22.07], [2.989, 6.982, 16.02], [9.815, 3.493, 19.956], [2.845, 3.212, 22.09], [9.844, 1.772, 23.612], [8.093, 7.343, 21.787], [8.095, 2.098, 21.795], [6.273, 8.73, 19.944], [9.781, 6.031, 19.666], [1.056, 4.902, 19.466], [6.346, 1.772, 23.612], [2.844, 9.835, 23.538], [1.022, 8.661, 17.922], [6.397, 0.748, 19.5], [4.588, 9.868, 21.585], [7.599, 6.181, 14.291], [4.681, 5.602, 15.484], [6.332, 6.01, 19.782], [9.939, 0.755, 19.698], [3.535, 5.326, 11.968], [4.521, 7.046, 13.535], [2.547, 1.968, 16.085], [9.049, 7.33, 15.897], [7.46, 10.266, 11.658], [4.722, 8.8, 17.885], [5.148, 10.083, 16.041], [8.74, 0.816, 15.458], [2.175, 8.487, 14.168], [6.31, 3.452, 19.886], [1.112, 3.413, 18.1], [3.54, 1.84, 12.996], [4.71, 9.635, 13.83], [2.803, 5.981, 19.521], [8.466, 4.774, 16.041], [7.623, 9.508, 15.506]]}, "run_times": ["melt and quench of 2 cells with the learned potential PET-MAD, 64 runs (164 atoms): 2,319 to 6,924 s each on 4 vCPUs (AMD EPYC, Intel Xeon).", "r²SCAN relaxation, 128 runs (164 atoms): 512 to 8,379 s each on 16 vCPUs (AMD EPYC, Intel Xeon).", "HSE06 single point, 4 runs (164 atoms): 915 to 1,430 s each on 16 vCPUs (Intel Xeon)."]}